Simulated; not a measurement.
{"formula": "HoPt3", "space_group": "Pm-3m", "property": "relaxed structure and ground state", "method": {"name": "MS2", "program": "VASP 6.6.1", "in_general": "The crystal is relaxed with density functional theory in VASP, a plane-wave PAW code, using MS2, a meta-GGA functional, with spin. DFT starts from a learned potential's guess (PET-MAD or PET-OMat) where that lies near the starting structure, and from the starting structure too where the guess goes far. A few collinear magnetic orders are tried wherever a moment survives, and the relaxation keeps the starting symmetry unless such an order lowers it. All this is at 0 K, for perfectly ordered crystals, without zero-point energy, spin–orbit coupling, a Hubbard U or long-range dispersion forces. VASP gives the energies, forces and stresses, and our own optimiser moves the atoms and the cell, with the stress corrected for the finite cutoff. In our tests, runs on one structure settled in states up to 0.17 eV per atom apart, and volumes were up to 8% too small.", "caveats": ["Holding 4f in the core can leave false steps in formation energy against La and Lu, which keep it in the valence. We haven't measured them in MS2. A frozen 4f shell overstates the lanthanides' contraction. In our r²SCAN tests against measured cells, insulators' volumes were typically 2% too large with Pr or Nd and 1 to 2% too small with Dy to Tm, against 0.5% too large with Y, La or Lu.", "Our PAW files hold the 4f electrons of Ho in the core, as those of a trivalent ion, so its 4f moments and levels are left out unless a method treats that shell by name."]}, "notes": ["Ho is calculated as trivalent, with its 4f electrons held in the core, so their moment and levels are left out.", "Holding 4f in the core can leave false steps in formation energy against La and Lu, which keep it in the valence. We haven't measured them in MS2. A frozen 4f shell overstates the lanthanides' contraction. In our r²SCAN tests against measured cells, insulators' volumes were typically 2% too large with Pr or Nd and 1 to 2% too small with Dy to Tm, against 0.5% too large with Y, La or Lu."], "structure": {"cell": {"a": 4.038}, "sites": [["Ho", "1a", 0, 0, 0], ["Pt", "3c", 0, 0.5, 0.5]], "relaxed_in": "MS2", "starting_structure": "a measured one from the Crystallography Open Database", "before_relaxation": {"space_group": "Pm-3m", "cell": {"a": 4.058}, "sites": [["Ho", "1a", 0, 0, 0], ["Pt", "3c", 0, 0.5, 0.5]]}}, "values": {"volume_Å3_per_atom": 16.46, "density_g_per_cm3": 18.92, "formation_energy_eV_per_atom": -1.025, "band_gap_eV": 0.0, "magnetic_order_without_4f_moments": "none"}, "measured": ["Measured at an unlisted temperature: a = 4.058 Å (Moriarty et al., Acta Crystallographica 19, 285, 1965; COD 2310228). The relaxed volume is 1.5% smaller."], "notes_on_the_results": {"notes": ["Relaxed HoPt₃: space group Pm-3m, 4 atoms in the primitive cell, 16.46 Å³ per atom, 18.92 g/cm³", "Neighbours: Ho has 12 Pt at 2.86 Å [cuboctahedron]. Pt has 4 Ho at 2.86 Å and 8 Pt at 2.86 Å [cuboctahedron].", "Formation energy: −1.025 eV per atom, from hcp Ho (space group P6_3/mmc) and fcc Pt (space group Fm-3m).", "Magnetism: no moments. No lower state came from starting with parallel spins. Ho's 4f moment is left out, since its 4f electrons are held in the core.", "Band gap (MS2): none, so it is a metal. The density of states at the Fermi level, averaged over about 0.1 eV, is 0.73 per eV per atom."]}, "run_times": {"this_calculation": ["VASP, MS2 single point, 3 runs (4 atoms, light settings): from 24 s (500 k-points) to 47 s (500 k-points, spin-polarised) on 4 vCPUs (AMD EPYC), summing to 1.8 min.", "The learned potential PET-OMat, finite-difference Hessian to precondition DFT's relaxation, 2 runs (4 atoms): 8 to 9 s each on 4 vCPUs (AMD EPYC).", "VASP, MS2 relaxation (4 atoms, 250 k-points, 4 steps): 87 s on 4 vCPUs (AMD EPYC).", "VASP, MS2 relaxation (4 atoms, 13×13×13 k-mesh, 3 steps): 1.8 min on 16 vCPUs (Intel Xeon).", "VASP, MS2 single point with band energies (4 atoms, 686 k-points, bands at 78 k-points): 59 s on 4 vCPUs (Intel Xeon).", "Together these used 47 vCPU-minutes."]}}